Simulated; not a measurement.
{"formula": "MgTaCoRu", "space_group": "F-43m", "property": "magnetic moments under pressure", "method": {"name": "r²SCAN, from cells of slightly less and more volume with the shape and atoms relaxed, at 0 K", "program": "dft", "known_error": "In our tests of r²SCAN on three strongly magnetic metals, the net moment's fall with pressure was within 12% of the measured one in two of them, but three times too small in YFe₂, and in 29 crystals whose d ln m/d ln V was 1 or more, another meta-GGA found no magnetic order in half, and typically differed by a factor of two in the rest."}, "notes": ["The values leave out spin–orbit coupling.", "The remaining notes are on the crystal's structure and ground state.", "r²SCAN puts the magnetic metals Cr, Fe and Co too low in energy beside many of their compounds, so one that has been made can seem unstable, most of all where that element is among its competing phases."], "caution": "The crystal's structure or ground state is in some doubt; see the notes after the results.", "values": {"log_moment_slope_with_log_volume": 8.86, "hydrostatic_bulk_modulus_GPa": 177}, "structure": {"cell": {"a": 6.118}, "sites": [["Mg", "4a", 0, 0, 0], ["Ta", "4b", 0.5, 0.5, 0.5], ["Co", "4c", 0.25, 0.25, 0.25], ["Ru", "4d", 0.75, 0.75, 0.75]], "relaxed_in": "r²SCAN", "starting_structure": "a calculated one from the Alexandria database"}, "ground_state": {"method": "r²SCAN", "program": "dft", "energy_above_hull_meV_per_atom": 38, "magnetic_order": "antiferromagnetic"}, "notes_on_the_results": {"notes": ["With 2% less and more volume (steps of 0.02 in ln V), and the shape and atoms relaxed, in the same magnetic order, the pressure changes by +3.71 and −3.37 GPa, which is a bulk modulus of 177 GPa.", "The integral of the spin density's size, which is 0.30 μB per atom, changes by −18.87% when squeezed and by +16.59% when stretched, so d ln m/d ln V is 8.86.", "The remaining notes are on the crystal's structure and ground state.", "DFT often gives a metal weak moments that the real one lacks, so this one's may not be real."]}, "run_times": {"this_property": ["r²SCAN relaxation in a fixed cell, 5 runs (8 atoms, 768 k-points, spin-polarised, 1 step): 20 to 21 s each on 16 vCPUs (AMD EPYC), summing to 1.7 min."]}}